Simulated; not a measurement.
{"formula": "La2AgSn2", "space_group": "C2/m", "property": "relaxed structure and formation energy", "method": {"name": "r²SCAN", "program": "dft", "known_error": "On alloys and other crystals with few anions or none in our tests, it missed measured formation enthalpies by 0.05 eV per atom and volumes by 1.5% on average. Its competing phases and elements may have used any of our builds. Put on one zero, their energies agreed within 0.13 meV per atom in nine of ten, but about one magnetic run in fifty ended in another state."}, "notes": ["A learned potential took the relaxation's first steps, and DFT finished it. No distortion of lower symmetry was looked for, except any that an order of spins or orbitals brings, so the crystal may be unstable against one.", "The values with spin–orbit coupling rest on a further run, with no atom moved and the spins started along c. All the others leave it out.", "The hull is built from a list of measured and predicted phases of these elements, in the same method. Most of those were relaxed by a learned potential and then loosely by DFT, which in a few left the potential's cell as it was.", "In our tests the cohesive energies of 22 transition metals missed by 0.4 eV per atom on average, and a compound carries its elements' errors in proportion.", "The states at the Fermi level are averaged over about 0.1 eV.", "A label such as La1 counts that element's sites, in the structure's order.", "The formation energy is relative to double hcp La, fcc Ag and grey Sn.", "Our list of phases has no other structure of this formula, so none was compared.", "r²SCAN puts grey tin, the reference for Sn, about 0.1 eV per atom too far below white tin, the metal (against the real difference in Mehl et al., arXiv:2010.07168). So a metal's formation energy can be about 0.1 eV too high for each Sn atom, as our fit to measured intermetallics also finds, with a wide scatter. That changes its energy above the hull only where elemental Sn is a competing phase.", "r²SCAN can give a metal moments that are too large, or that the real one lacks, and can choose the wrong order."], "caution": "Some of these results are doubtful; see the notes after them.", "values": {"formation_energy_eV_per_atom": -0.767, "energy_above_hull_meV_per_atom": 34, "cohesive_energy_eV_per_atom": 4.22, "band_gap_eV": 0.0, "states_at_fermi_level_per_eV_per_atom": 0.36, "unenhanced_sommerfeld_coefficient_mJ_per_K2_per_mol_of_atoms": 0.85, "density_g_per_cm3": 7.21, "volume_Å3_per_atom": 28.71, "magnetic_order": "antiferromagnetic", "kind_of_order_is_decided_in_this_method": false, "net_moment_μB_per_formula_unit": 0.0, "formation_energy_with_spin_orbit_eV_per_atom": -0.77, "band_gap_with_spin_orbit_eV": 0.0, "states_at_fermi_level_with_spin_orbit_per_eV_per_atom": 0.37, "dimensions_of_bonding": 3, "is_polar": false, "nearest_neighbours_Å": {"Ag–Sn": 2.79, "La–Sn": 3.33}, "neighbours": {"La1": "7 Sn at 3.33 to 3.65 Å, 4 Ag (2 at 3.37, 1 at 3.51 and 1 at 3.52 Å) and 2 La at 4.02 and 4.03 Å", "La2": "6 Sn (2 at 3.37, 2 at 3.38 and 2 at 3.47 Å), 2 Ag at 3.61 Å and 4 La (1 at 3.87, 1 at 4.02 and 2 at 4.10 Å)", "Ag": "4 Sn (2 at 2.79, 1 at 2.84 and 1 at 3.07 Å) and 6 La at 3.37 to 3.61 Å", "Sn1": "3 Ag (2 at 2.79 and 1 at 3.07 Å), 1 Sn at 2.94 Å and 6 La at 3.37 to 3.65 Å", "Sn2": "1 Ag at 2.84 Å, 1 Sn at 2.98 Å and 7 La at 3.33 to 3.47 Å"}, "lowest_mixture_of_other_formulas": [{"formula": "LaAgSn", "space_group": "P6_3mc", "share_of_atoms": 0.6, "formation_energy_eV_per_atom": -0.722, "structure_is_by_analogy": true}, {"formula": "LaSn", "space_group": "Cmcm", "share_of_atoms": 0.4, "formation_energy_eV_per_atom": -0.919, "structure_is_from": "the Materials Project"}], "energy_above_that_mixture_meV_per_atom": 34}, "structure": {"cell": {"a": 11.737, "b": 4.807, "c": 11.521, "beta": 117.92}, "sites": [["La", "4i", 0.0138, 0, 0.3322], ["La", "4i", 0.1859, 0, 0.1014], ["Ag", "4i", 0.2774, 0, 0.6497], ["Sn", "4i", 0.3583, 0, 0.4319], ["Sn", "4i", 0.4808, 0, 0.1189]], "relaxed_in": "r²SCAN", "before_relaxation": {"source": "a calculated one from the Alexandria database", "space_group": "C2/m", "cell": {"a": 11.711, "b": 4.824, "c": 11.476, "beta": 117.43}, "sites": [["La", "4i", 0.0149, 0, 0.3335], ["La", "4i", 0.183, 0, 0.102], ["Ag", "4i", 0.28, 0, 0.652], ["Sn", "4i", 0.357, 0, 0.4299], ["Sn", "4i", 0.475, 0, 0.1179]]}}, "notes_on_the_results": {"notes": ["The magnetic order is undecided, since the lowest states are too close to rank with confidence."]}, "run_times": {"relaxation_and_ground_state": ["The learned potential PET-MAD, first guess at the structure, which DFT may not use (10 atoms): 10 s on 4 vCPUs (Intel Xeon).", "r²SCAN single point, 2 runs (10 atoms): 21 s (192 k-points, light settings) and 24 s (40 k-points, spin-polarised) on 4 vCPUs (AMD EPYC).", "r²SCAN single point, 19 runs (spin-polarised): from 12 s (10 atoms, 200 k-points, light settings) to 1.7 min (40 atoms, 60 k-points, light settings) on 16 vCPUs (AMD EPYC), summing to 14 min.", "r²SCAN relaxation (10 atoms, 128 k-points, spin-polarised, 6 steps): 23 s on 16 vCPUs (AMD EPYC).", "r²SCAN single point with band energies (20 atoms, 200 k-points, bands at 125 k-points, spin-polarised): 2.3 min on 16 vCPUs (AMD EPYC).", "r²SCAN single point with density of states (20 atoms, 54 k-points, 432-point k-mesh for the density of states, spin-polarised): 68 s on 16 vCPUs (AMD EPYC).", "r²SCAN+SOC single point with density of states (20 atoms, 54 k-points, 432-point k-mesh for the density of states): 3.0 min on 16 vCPUs (AMD EPYC).", "Together these used 5.5 vCPU-hours."]}}